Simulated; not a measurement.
{"fragment": "Cl", "formula": "Cl", "covered_by": "F*, 8 in the cell, or 5.1 a nm²", "face": "PtSi(011)", "about": "Part of a network of reactions for the thermal atomic layer deposition of PtSi on itself. The slab was cut from the crystal at rev-vdW-DF2's lattice (a = 5.657, b = 3.626, c = 5.967 Å), and is 8.2 Å thick, with its lowest 50% of atoms held and Si outermost. In rev-vdW-DF2 it had the lowest surface energy of 37 endings of 9 low-index faces that aren't polar, each in its smallest cell, at chemical potentials midway between those of the film's equilibria with its two neighbouring solids. In rev-vdW-DF2's tests of this slab with Cl, CO and an adatom, a finer k-mesh than the energies' moved an energy of adsorption by up to 0.02 eV (1.4%), and more held layers by 0.11 eV (9.7%), where the percentages are of those energies' mean size.", "method": "Plane-wave PAW DFT in our DFT code. rev-vdW-DF2 made the structures and vibrations, from starts that learned potentials proposed, and r²SCAN+rVV10, optB88-vdW and RPBE are single points on those structures. optB88-vdW is close kin to rev-vdW-DF2, so their agreement shows little. RPBE has no dispersion, so it binds large fragments too weakly, to the slab and to each other. A star marks what is adsorbed. Energies are electronic, with no zero-point energy unless they say so. PET-MAD ran with D3 dispersion. The slab is Pt48Si48, with its lowest 48 atoms held, in a cell of 1.58 nm² by 22.5 Å, with a dipole correction. Its k-mesh is 2×2 shifted for structures and 2×2 shifted for energies, which are extrapolated from a Gaussian smearing of 0.2 eV. Each energy had a search for lower electronic states. rev-vdW-DF2's also tested for a magnet, and the other methods have spin only where it found one. In a bond or a structure the slab's atoms are marked (s) and the layer's (l), and z is from the slab's highest atom under the layer alone. Atoms count as bonded within 1.22 times the sum of their covalent radii plus 0.1 Å, and hollows of different stacking aren't told apart. Wavenumbers are with the slab held still, so by the reduced mass the stretch of a bond to one of its atoms is too low, by up to about half where that atom is much the lighter. The layer is held still too, so the stretch of a heavy atom's bond to one of its light atoms can be several times too low. The layer's copies are spectators, and whatever the equation names is added to them. Every structure has that same count, which stay whole on the slab but are arranged anew, and its energy is taken against the layer alone, as its own search arranged it, which needn't be the lowest way. What is added can squeeze the spectators into the rest of a small cell, which can cost more than on a wide face at this coverage. Only a metal atom that is added, bare or in a complex, may bond to spectators, and not if one of its ligands is their like. Any other bond to one counts as another species, and so as another step. Whether such a layer would form, or last at a process's temperature, isn't tested here.", "the_layer_alone_in_rev-vdW-DF2": {"copies_by_their_bonds": {"F to 1 Si": 8}}, "known_errors": ["Against 9 binding energies of H, O and small molecules on Ru, Rh and Ir, derived from measurements, the mean absolute error was 0.33 eV (29% of the mean size) in rev-vdW-DF2, 0.49 (43%) in r²SCAN+rVV10, 0.33 (29%) in optB88-vdW and 0.29 (25%) in RPBE. In rev-vdW-DF2, all of them were too strong. RPBE's error is mostly that of NH₃ and two alkanes, which it binds too weakly or not at all. In rev-vdW-DF2, 7 differences between them of over 0.2 eV (0.61 on average) were 25% off, and 100% had the right sign. So rev-vdW-DF2 missed our pass mark (0.2 eV and 25%, with differences under 50% off and 85% right in sign). Trends between faces are barely tested. No measured case had a halogen, a precursor or a large ligand, or was on Mo or a compound.", "That check is of clean faces. Among spectators only two values were checked, water's binding among O on Ru and CO's barrier to burning among O on Rh (with 0.44 of a layer, against the measured 0.5), and the mean absolute error was 0.18 eV (20% of the mean size) in rev-vdW-DF2, 0.33 (37%) in r²SCAN+rVV10, 0.18 (21%) in optB88-vdW and 0.27 (30%) in RPBE. These are too few for a pass.", "A lower arrangement may exist. A fragment that is no step's reactant has seldom had such a start.", "Of 161 random states and tops on covered faces, a search twice as long from another seed found one lower by over 0.1 eV for 29 (18%), by 1.12 eV at most, and only a higher one for 25. It found one for 1 of the 2 that had none.", "In 14 random cases with no spin in the narrower cells, VASP's r²SCAN+rVV10 gave the saddles' heights over their two ends within 0.008 eV of this program's on average (1.0% of their mean size), and 0.04 eV at worst."], "search": "The learned potential PET-MAD relaxed 60 starts, and then 32 changes to the lowest. Some were set aside, as one of the slab's atoms left its site (21 starts). Another learned potential relaxed the lowest again. DFT relaxed 5 of the proposed structures.", "reaction": "Cl(g) → Cl*", "its_energy_eV": {"covered": {"rev-vdW-DF2": -2.84, "r²SCAN+rVV10": -2.92, "optB88-vdW": -2.92, "RPBE": -2.36, "range": "0.56 eV, 20% of their mean size (0.08 eV without RPBE)", "signs": "agree"}, "clean": {"rev-vdW-DF2": -3.82, "r²SCAN+rVV10": -4.0, "optB88-vdW": -3.79, "RPBE": -3.49}}, "rise_from_the_clean_face_eV": {"rev-vdW-DF2": 0.98, "r²SCAN+rVV10": 1.09, "optB88-vdW": 0.87, "RPBE": 1.13, "range": "0.26 eV, 26% of their mean size (0.22 eV without RPBE)", "signs": "agree"}, "in_rev-vdW-DF2": {"bonded": "Cl to 1 Si", "bonded_on_the_clean_face": "Cl to 1 Si", "bonds_to_the_slab_Å": {"Cl1–Si(s)": [2.05]}, "bader_charge_e": -0.68, "work_function_eV": {"the_layer_alone": 6.17, "with_it": 6.1}, "to_the_nearest_spectators_Å": ["Cl1–F(l) 3.16", "Cl1–F(l) 3.74", "Cl1–F(l) 3.79"], "structure_Å": "Cl1 0.00 0.00 2.04; Si(s) 0.25 -0.11 0.01; F(l) -2.86 1.34 2.07; F(l) -0.72 -3.64 1.56; F(l) 2.97 2.31 1.56"}, "notes_on_the_results": {"doubts": ["Cl*, with the layer, moves an atom of the slab by about 1.63 Å, so it doesn't simply lie on the face as that was cut."]}, "run_times": ["a search for a fragment's layers with the learned potential PET-MAD (120 atoms): 4,439 s on 16 vCPUs (AMD EPYC).", "anneals by molecular dynamics, and relaxations with a learned potential, and not DFT (104 atoms): 102 s on one shared H100.", "relaxations with a learned potential, and not DFT, 2 runs (104 to 105 atoms): 1 s each on one shared H100.", "rev-vdW-DF2 relaxation of a slab in our DFT code, 8 runs (104 to 105 atoms): 93 to 234 s each on 16 vCPUs (AMD EPYC, Intel Xeon).", "rev-vdW-DF2 single point on a slab in our DFT code, with a search for lower electronic states, 4 runs (104 to 105 atoms): 64 to 875 s each on 16 vCPUs (AMD EPYC, Intel Xeon).", "a search for a fragment's poses with the learned potential PET-MAD (97 atoms): 57 s on 16 vCPUs (AMD EPYC).", "a search for a fragment's poses among spectators with the learned potential PET-MAD (105 atoms): 417 s on 16 vCPUs (Intel Xeon).", "r²SCAN+rVV10 single point on a slab in our DFT code, with a search for lower electronic states, 2 runs (104 to 105 atoms): 152 to 207 s each on 16 vCPUs (AMD EPYC, Intel Xeon).", "optB88-vdW single point on a slab in our DFT code, with a search for lower electronic states, 2 runs (104 to 105 atoms): 48 to 146 s each on 16 vCPUs (AMD EPYC, Intel Xeon).", "RPBE single point on a slab in our DFT code, with a search for lower electronic states, 2 runs (104 to 105 atoms): 44 to 72 s each on 16 vCPUs (AMD EPYC, Intel Xeon).", "rev-vdW-DF2 force constants of an adsorbate by finite differences in our DFT code (105 atoms): 252 s on 16 vCPUs (Intel Xeon)."]}